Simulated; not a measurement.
{"material": "amorphous Si₅₄P₂₉Ba₁₇ oxide", "family": "silicate glasses and oxynitrides", "design": {"base": "Si", "second": "P", "second_percent": 29, "third": "Ba", "third_percent": 17, "fourth": null, "fourth_percent": 0, "nitrogen": 0}, "nominal_atomic_percent": {"Ba": 5.71, "O": 66.39, "P": 9.75, "Si": 18.15}, "method": "One cell of this glass, which learned potentials quenched from the melt and DFT then relaxed. One cell's values scatter about the glass's. Springs kept the hot anions from pairing. So fast a quench leaves more disorder than a real glass has, and the composition may really crystallise or unmix. VASP then calculated the cells in r²SCAN+rVV10 at one k-point, without spin. A cell counts as relaxed if no force is over 0.15 eV/Å. A learned potential proposes how the ions follow a strain or a field, and directions in which it slides are pinned. That can leave one cell's modulus a fifth too high. The moduli are Voigt's averages, an upper bound. Neighbours are counted within 1.32 times the cation's usual distance to its three nearest anions, and their means are over the cations. The mean bond length averages each kind of bond's median. The formation energy is from the elements' crystals and molecules, whose runs had their own cutoff and k-meshes, with no correction. The electrons' responses are plain r²SCAN's. The spectrum is of independent electrons on a finer mesh, with the empty bands raised by HSE06's shift. Tauc's line is fitted where α is 30,000 to 200,000 per cm, and no gap is given where it ends well below the cells' lowest transitions. The index is at 633 nm, from ε∞ in a finite field, with that spectrum's dispersion.", "check_against_measurements": {"summary": "Against measurements on dense films and bulk glasses of oxides and oxynitrides, this method's mean error, and its root-mean-square error in a change, were: density 1% low and 5% (45 cases); Young's modulus 18% low and 21% (29 cases); index 1% high and 3% (34 cases); dielectric constant κ 3% low and 37% (76 cases); Tauc gap 13% low and 23% (31 cases, and 1 with no value). Over amorphous materials of all sorts, they were 1% high and 2% for 50 bond lengths, and 1% high and 13% for 53 coordination numbers. No formation energy or thermal conductivity was compared.", "properties": {"density": {"bar": "met", "least_change_taken_as_resolved": "12%"}, "Young's modulus": {"bar": "missed, with an error in a change of 21% (23% among films), against a bar of 11% and 64% for predicting no change", "least_change_taken_as_resolved": "26%"}, "refractive index": {"bar": "missed, with an error in a change of 4.1% among films, against a bar of 3.5% and 19% for predicting no change", "least_change_taken_as_resolved": "7%"}, "dielectric constant κ": {"bar": "missed, with an error in a change of 37% (45% among films), against a bar of 15% and 90% for predicting no change", "least_change_taken_as_resolved": "45%"}, "Tauc gap": {"bar": "missed, with an error in a change of 23%, against a bar of 9% and 39% for predicting no change", "least_change_taken_as_resolved": "26%"}, "mean bond length": {"bar": "missed, with an error in a change of 2.7% among films, against a bar of 2% and 22% for predicting no change", "least_change_taken_as_resolved": "4%"}, "mean coordination number": {"bar": "missed, with an error in a change of 13% (15% among films), against a bar of 10% and 69% for predicting no change", "least_change_taken_as_resolved": "17%"}}}, "atoms_in_the_cell": {"Ba": 6, "O": 67, "P": 10, "Si": 18}, "density_g_per_cm3": 3.011, "youngs_modulus_gpa": 45.758, "mean_coordination": 4.618, "mean_bond_length_angstrom": 1.922, "formation_energy_ev_per_atom": -2.868, "static_dielectric_constant": 5.686, "refractive_index": 1.544, "tauc_gap_ev": 7.116, "bulk_modulus_gpa": 36.236, "shear_modulus_gpa": 17.742, "electronic_dielectric_constant": 2.352, "hse06_gap_between_levels_at_gamma_ev": 5.607, "failures": [], "structure_from_the_learned_potential": {"cubic_cell_side_angstrom": 11.389, "positions_angstrom": {"Ba": [[2.21, 2.286, 2.308], [8.929, 7.743, 4.626], [3.666, 11.253, 10.153], [0.606, 11.026, 6.829], [5.572, 0.633, 5.875], [0.507, 9.804, 1.143]], "O": [[1.654, 9.348, 4.902], [9.91, 10.292, 5.438], [5.501, 8.282, 7.012], [8.772, 1.332, 10.002], [10.731, 8.739, 10.598], [8.307, 0.949, 5.272], [5.97, 5.375, 3.626], [7.26, 2.746, 6.504], [5.526, 10.595, 8.014], [8.385, 7.271, 10.663], [4.532, 10.105, 0.953], [2.441, 7.645, 3.177], [5.408, 5.62, 6.491], [8.639, 2.504, 1.026], [4.448, 1.224, 3.469], [8.16, 4.674, 2.339], [4.437, 7.363, 4.854], [0.409, 4.323, 5.04], [5.441, 3.553, 5.212], [6.859, 8.723, 9.036], [6.224, 8.388, 0.217], [7.401, 10.029, 5.149], [8.405, 11.287, 0.794], [4.179, 2.168, 8.843], [4.938, 7.998, 2.289], [2.236, 8.042, 0.205], [0.497, 1.899, 5.68], [5.989, 6.392, 9.967], [11.203, 8.226, 3.249], [11.321, 1.47, 9.194], [3.917, 9.733, 3.907], [10.702, 5.774, 10.31], [9.395, 1.089, 7.412], [7.753, 5.176, 6.275], [5.848, 3.135, 2.754], [0.94, 6.866, 5.262], [10.522, 4.492, 1.22], [5.849, 3.875, 8.076], [7.579, 7.199, 2.635], [1.083, 10.307, 9.663], [1.853, 1.213, 11.288], [11.335, 2.629, 3.296], [3.279, 6.899, 7.218], [3.466, 4.561, 8.518], [4.881, 1.613, 0.98], [2.099, 6.5, 9.582], [6.71, 9.751, 2.185], [1.424, 5.643, 0.441], [2.932, 11.37, 5.508], [9.669, 2.969, 5.122], [11.351, 8.693, 8.07], [6.762, 0.919, 2.618], [3.677, 4.227, 3.49], [4.352, 8.75, 9.262], [8.464, 4.697, 11.038], [6.054, 5.479, 1.043], [10.046, 10.583, 9.035], [10.73, 1.11, 0.321], [5.008, 4.005, 10.392], [8.847, 10.868, 3.298], [1.218, 5.311, 7.393], [3.774, 6.072, 0.007], [8.719, 5.822, 8.593], [10.212, 5.906, 6.423], [9.453, 3.529, 7.501], [1.93, 11.107, 3.125], [0.566, 3.406, 10.77]], "P": [[2.6, 10.513, 4.327], [5.54, 9.121, 1.375], [4.615, 3.576, 8.926], [5.388, 1.634, 2.371], [8.634, 10.884, 4.92], [2.375, 6.671, 11.105], [5.468, 9.132, 8.347], [11.193, 2.858, 4.766], [11.224, 9.443, 9.364], [5.115, 4.095, 3.793]], "Si": [[2.525, 5.843, 8.151], [6.893, 7.704, 10.293], [0.504, 1.764, 10.701], [0.089, 4.818, 11.351], [9.068, 5.048, 7.224], [0.371, 5.585, 6.043], [9.096, 5.909, 10.142], [4.679, 7.0, 6.406], [6.98, 5.794, 2.364], [8.946, 4.085, 1.087], [7.678, 11.05, 2.205], [9.85, 0.789, 8.912], [5.252, 5.475, 11.068], [1.105, 7.968, 4.094], [3.927, 8.127, 3.565], [8.839, 2.311, 6.43], [6.389, 4.238, 6.5], [9.113, 1.228, 0.188]]}}, "structure_relaxed_by_dft": {"cubic_cell_side_angstrom": 11.435, "positions_angstrom": {"Ba": [[2.232, 2.258, 2.33], [9.003, 7.778, 4.633], [3.677, 11.301, 10.205], [0.603, 11.066, 6.845], [5.607, 0.635, 5.891], [0.495, 9.84, 1.143]], "O": [[1.669, 9.369, 4.917], [9.935, 10.33, 5.457], [5.524, 8.305, 7.066], [8.811, 1.316, 10.038], [10.768, 8.804, 10.624], [8.345, 0.945, 5.305], [5.978, 5.381, 3.63], [7.293, 2.76, 6.51], [5.536, 10.629, 8.03], [8.415, 7.308, 10.695], [4.577, 10.142, 0.943], [2.471, 7.654, 3.206], [5.445, 5.651, 6.529], [8.685, 2.525, 1.004], [4.476, 1.207, 3.483], [8.164, 4.679, 2.331], [4.486, 7.405, 4.882], [0.4, 4.332, 5.087], [5.452, 3.586, 5.242], [6.869, 8.771, 9.085], [6.261, 8.412, 0.234], [7.428, 10.079, 5.173], [8.443, 11.346, 0.807], [4.159, 2.201, 8.91], [4.969, 8.047, 2.302], [2.218, 8.057, 0.207], [0.503, 1.904, 5.692], [6.007, 6.433, 10.014], [11.27, 8.263, 3.252], [11.365, 1.486, 9.238], [3.925, 9.765, 3.916], [10.737, 5.807, 10.364], [9.444, 1.11, 7.439], [7.783, 5.196, 6.309], [5.883, 3.123, 2.807], [0.928, 6.884, 5.268], [10.547, 4.539, 1.232], [5.848, 3.861, 8.09], [7.603, 7.213, 2.665], [1.089, 10.352, 9.69], [1.858, 1.233, 11.336], [11.399, 2.655, 3.319], [3.299, 6.926, 7.241], [3.489, 4.598, 8.55], [4.917, 1.632, 1.004], [2.116, 6.526, 9.619], [6.749, 9.791, 2.179], [1.433, 5.654, 0.417], [2.946, 11.387, 5.532], [9.724, 2.962, 5.139], [11.406, 8.729, 8.105], [6.789, 0.917, 2.628], [3.7, 4.21, 3.502], [4.365, 8.801, 9.297], [8.496, 4.732, 11.08], [6.057, 5.506, 1.05], [10.113, 10.636, 9.036], [10.773, 1.111, 0.312], [5.033, 4.043, 10.417], [8.868, 10.917, 3.324], [1.227, 5.347, 7.419], [3.779, 6.1, 11.432], [8.763, 5.839, 8.63], [10.251, 5.926, 6.454], [9.484, 3.548, 7.518], [1.939, 11.138, 3.153], [0.53, 3.421, 10.824]], "P": [[2.614, 10.539, 4.348], [5.575, 9.157, 1.38], [4.621, 3.601, 8.963], [5.417, 1.638, 2.395], [8.661, 10.929, 4.945], [2.378, 6.693, 11.143], [5.483, 9.172, 8.385], [11.246, 2.87, 4.788], [11.275, 9.492, 9.39], [5.136, 4.1, 3.813]], "Si": [[2.537, 5.876, 8.181], [6.916, 7.745, 10.34], [0.503, 1.779, 10.746], [0.077, 4.846, 11.405], [9.1, 5.072, 7.254], [0.368, 5.609, 6.072], [9.131, 5.944, 10.182], [4.708, 7.029, 6.438], [6.992, 5.812, 2.373], [8.975, 4.111, 1.083], [7.709, 11.097, 2.216], [9.897, 0.798, 8.939], [5.265, 5.51, 11.112], [1.124, 7.989, 4.104], [3.958, 8.155, 3.586], [8.878, 2.319, 6.445], [6.412, 4.254, 6.527], [9.153, 1.234, 0.182]]}}, "run_times": ["melt and quench on the learned potential PET-MAD-S 1.6 (with VASP's single points, to correct its pressure), 6 runs (99 to 104 atoms): 3,938 to 4,730 s each on 4 vCPUs (Intel Xeon).", "r²SCAN+rVV10 relaxation in VASP, 6 runs (99 to 104 atoms): 320 to 823 s each on 16 vCPUs (AMD EPYC, Intel Xeon).", "r²SCAN response to a field in VASP, 4 runs (99 to 104 atoms): 943 to 2,120 s each on 16 vCPUs (AMD EPYC, Intel Xeon).", "r²SCAN+rVV10 force constants in VASP, 4 runs (99 to 104 atoms): 513 to 1,246 s each on 16 vCPUs (AMD EPYC, Intel Xeon).", "r²SCAN+rVV10 elastic constants in VASP, 6 runs (99 to 104 atoms): 764 to 2,545 s each on 16 vCPUs (AMD EPYC, Intel Xeon).", "HSE06 levels in VASP, 4 runs (99 to 104 atoms): 172 to 227 s each on 16 vCPUs (AMD EPYC, Intel Xeon).", "r²SCAN optical spectrum in VASP, 4 runs (99 to 104 atoms): 457 to 708 s each on 16 vCPUs (AMD EPYC, Intel Xeon).", "r²SCAN response to a field in VASP (again, by damped steps, as the Born charges had missed their sum rule), 3 runs (99 to 104 atoms): 1,161 to 2,563 s each on 16 vCPUs (AMD EPYC, Intel Xeon)."]}